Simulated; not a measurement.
{"formula": "La2Pd4P3", "space_group": "I-4m2", "property": "surface energy and work function", "of": {"face": "(0 0 1)", "terminations": ["2 Pd, with P at 1.41 Å beneath it as cut", "P, with La at 1.09 Å beneath it as cut"]}, "method": {"name": "r²SCAN on a slab", "program": "dft", "known_error": "In our r²SCAN tests, work functions were 0.2 eV too low on average and up to 0.7 (37 faces of 16 crystals), and five elements' mean surface energies within 21% of measurement; compounds' are untested."}, "notes": ["The surface stress is rough: in our test on one face of a metal, it went from 0.8 to 1.9 N/m with the mesh and the thickness.", "The cut breaks 22.8 La–Pd (3.26 to 3.27 Å) and 22.8 Pd–P (2.52 to 2.53 Å) bonds per nm², for the two new faces together.", "The slab's two sides differ, so its energy and stress are their means, and any pair of numbers is in the order of the terminations.", "The slab is bare and stoichiometric. A learned potential (PET-OMat) chose its cut and starting positions, from which r²SCAN relaxed it, with its middle held. A reconstruction may have been missed, and no other thickness was tried."], "values": {"mean_surface_energy_J_per_m2": 1.28, "work_function_eV": [4.21, 4.46], "mean_tensile_surface_stress_averaged_over_directions_N_per_m": 0.0, "outer_atoms_move_out_from_slab_middle_A": [{"Pd": -0.23}, {"P": -0.17}]}, "structure": {"cell": {"a": 4.19, "c": 19.388}, "sites": [["La", "4e", 0, 0, 0.1291], ["Pd", "4e", 0, 0, 0.3033], ["Pd", "4f", 0, 0.5, 0.4999], ["P", "2c", 0, 0.5, 0.25], ["P", "4e", 0, 0, 0.4273]], "relaxed_in": "r²SCAN", "starting_structure": "a guess, made by putting other elements into another crystal's structure, and relaxing or resizing it with learned potentials", "slab": {"atoms": 18, "thickness_A": 19.4, "surface_cell": {"a": 4.19, "b": 4.19, "gamma": 90.0}}}, "ground_state": {"method": "r²SCAN", "program": "dft", "energy_above_hull_meV_per_atom": 0, "magnetic_order": "none"}, "run_times": {"this_property": ["The learned potential PET-OMat, first guess at the structure, which DFT may not use (9 atoms): 9 s on 4 vCPUs (AMD EPYC).", "The learned potential PET-OMat, screening and relaxations of candidate slabs, 3 runs (at most 112 atoms): from 36 s (1 face) to 2.6 min (12 faces) on 16 vCPUs, summing to 4.3 min.", "r²SCAN relaxation in a fixed cell, 4 runs (cell with vacuum): from 24 s (18 atoms, 81 k-points, 5 steps) to 4.8 min (45 atoms, 28 k-points, 5 steps) on 16 vCPUs, summing to 9.8 min.", "r²SCAN single point, 6 runs: from 50 s (18 atoms, 169 k-points, cell with vacuum) to 4.6 min (54 atoms, 42 k-points, cell with vacuum) on 16 vCPUs, summing to 12 min.", "r²SCAN single point, 2 runs (9 atoms): 2.4 min (1,183 k-points) and 4.3 min (1,248 k-points) on 4 vCPUs (Intel Xeon).", "Together these used 7.5 vCPU-hours.", "These runs were for 4 cuts of its faces together."]}}